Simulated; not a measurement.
{"formula": "ZrCoSb", "space_group": "F-43m", "property": "the elastic constants, and the bulk, shear and Young's moduli, in HSE06+D3", "method": {"name": "small strains in HSE06, starting from the crystal as relaxed in HSE06+D3", "program": "dft", "run_in": "HSE06+D3", "as_run": ["The DFT code strained the relaxed crystal in HSE06+D3. Its stresses are corrected for a coarse k-mesh by runs of r²SCAN+rVV10."], "in_general": "The crystal is relaxed in HSE06, with D3 dispersion if its ground state is in HSE06+D3 or has layers, chains or molecules, and strained slightly along each independent direction, in its magnetic order. Each cell's atoms are relaxed on a coarse k-mesh, and r²SCAN's change of stress on a fine one corrects for that, except in magnetic, correlated or nearly gapless insulators. The moduli are Hill's means at 0 K. The DFT code relaxes the crystal and each strained cell's atoms, and gives the stresses. Our own scripts combine them and fit the constants."}, "notes": ["The DFT code strained the relaxed crystal in HSE06+D3. Its stresses are corrected for a coarse k-mesh by runs of r²SCAN+rVV10."], "values": {"bulk_modulus_in_HSE06+D3_in_GPa": 171, "shear_modulus_in_HSE06+D3_in_GPa": 102, "Young's_modulus_in_HSE06+D3_in_GPa": 254}, "structure": {"cell": {"a": 5.942}, "sites": [["Zr", "4a", 0, 0, 0], ["Co", "4c", 0.25, 0.25, 0.25], ["Sb", "4b", 0.5, 0.5, 0.5]], "relaxed_in": "HSE06+D3", "starting_structure": "a calculated one from the Open Quantum Materials Database"}, "notes_on_the_results": {"notes": ["Elastic constants in GPa (atoms relaxed under strains of about 1%): C₁₁ = 344, C₁₂ = 84.0, C₄₄ = 86.1.", "A polycrystal, by Hill's mean: bulk modulus 171 GPa, shear modulus 102 GPa, Young's modulus 254 GPa, Poisson's ratio 0.25.", "Held at the hybrid's lattice and not its own, and with its atoms relaxed, r²SCAN+rVV10 gives a bulk modulus of 188 GPa and a shear modulus of 101 GPa."]}, "run_times": {"this_calculation": ["r²SCAN+rVV10 relaxation in a fixed cell for the elastic constants, 3 runs (3 atoms, 7×7×7 k-mesh): from 6 s (1 step) to 13 s (4 steps) on 4 vCPUs (Intel Xeon), summing to 31 s.", "HSE06+D3 relaxation in a fixed cell for the elastic constants, 2 runs (3 atoms, 5×5×5 k-mesh, 2 steps): 6 s each on 16 vCPUs (AMD EPYC).", "r²SCAN+rVV10 single point for the elastic constants, 4 runs (3 atoms): from 3 s (5×5×5 k-mesh) to 8 s (7×7×7 k-mesh) on 4 vCPUs, summing to 21 s.", "Together these used 6.7 vCPU-minutes."]}}